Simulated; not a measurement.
{"formula": "Cu2SnTe2", "space_group": "C2/c", "property": "relaxed structure and formation energy", "method": {"name": "r²SCAN+rVV10", "program": "dft", "known_error": "On layered crystals in our tests, it missed measured formation enthalpies by 0.08 eV per atom and volumes by 1.9% on average. Its competing phases and elements may have used any of our builds. Put on one zero, their energies agreed within 0.13 meV per atom in nine of ten, but about one magnetic run in fifty ended in another state."}, "notes": ["A learned potential took the relaxation's first steps, and DFT finished it. No distortion of lower symmetry was looked for, except any that an order of spins or orbitals brings, so the crystal may be unstable against one.", "The values with spin–orbit coupling rest on a further run, with no atom moved. All the others leave it out.", "The hull is built from a list of measured and predicted phases of these elements, in the same method. Most of those were relaxed by a learned potential and then loosely by DFT, which in a few left the potential's cell as it was.", "In our tests the cohesive energies of 22 transition metals missed by 0.4 eV per atom on average, and a compound carries its elements' errors in proportion.", "A label such as Te1 counts that element's sites, in the structure's order.", "The formation energy is relative to fcc Cu, grey Sn and trigonal Te.", "Our list of phases has no other structure of this formula, so none was compared.", "r²SCAN+rVV10 puts Cu's and Ag's filled d levels too high, so such a compound's gap is typically 0.6 to 1.1 eV too narrow, and can close."], "caution": "Some of these results are doubtful; see the notes after them.", "structure": {"cell": {"a": 8.28, "b": 13.012, "c": 6.256, "beta": 129.57}, "sites": [["Cu", "8f", 0.1658, 0.0321, 0.0598], ["Sn", "4e", 0, 0.393, 0.25], ["Te", "4e", 0, 0.13, 0.25], ["Te", "4e", 0, 0.6313, 0.25]], "relaxed_in": "r²SCAN+rVV10", "before_relaxation": {"source": "a calculated one from the Alexandria database", "space_group": "C2/c", "cell": {"a": 8.401, "b": 13.551, "c": 6.333, "beta": 129.27}, "sites": [["Cu", "8f", 0.1743, 0.0257, 0.0801], ["Sn", "4e", 0, 0.3898, 0.25], ["Te", "4e", 0, 0.1267, 0.25], ["Te", "4e", 0, 0.6225, 0.25]]}}, "values": {"formation_energy_eV_per_atom": -0.041, "energy_above_hull_meV_per_atom": 116, "cohesive_energy_eV_per_atom": 3.39, "band_gap_eV": 0.22, "gap_is_direct": false, "least_direct_gap_eV": 0.36, "density_g_per_cm3": 6.41, "volume_Å3_per_atom": 25.98, "magnetic_order": "none", "formation_energy_with_spin_orbit_eV_per_atom": -0.032, "band_gap_with_spin_orbit_eV": 0.22, "least_direct_gap_with_spin_orbit_eV": 0.35, "dimensions_of_bonding": 2, "is_polar": false, "nearest_neighbours_Å": {"Cu–Cu": 2.49, "Cu–Te": 2.56, "Cu–Sn": 2.86}, "neighbours": {"Cu": "4 Cu (1 at 2.49, 1 at 3.00 and 2 at 3.24 Å), 3 Te (1 at 2.56, 1 at 2.59 and 1 at 2.65 Å) and 2 Sn at 2.86 and 3.47 Å", "Sn": "4 Cu (2 at 2.86 and 2 at 3.47 Å) and 6 Te at 3.10 to 3.42 Å", "Te1": "4 Cu (2 at 2.59 and 2 at 2.65 Å) and 3 Sn (2 at 3.24 and 1 at 3.42 Å)", "Te2": "2 Cu at 2.56 Å (119° apart) and 3 Sn (1 at 3.10 and 2 at 3.14 Å)"}, "lowest_mixture_of_other_formulas": [{"formula": "Cu5Sn2Te7", "space_group": "C2", "share_of_atoms": 0.56, "formation_energy_eV_per_atom": -0.16, "structure_is_from": "the Materials Project"}, {"formula": "SnTe", "space_group": "Fm-3m", "share_of_atoms": 0.24, "formation_energy_eV_per_atom": -0.283, "structure_is_from": "the Materials Project"}, {"formula": "Cu", "share_of_atoms": 0.2}], "energy_above_that_mixture_meV_per_atom": 116}, "notes_on_the_results": {"notes": ["With a gap as narrow as this crystal's, r²SCAN+rVV10 can put the wrong valley lowest, as it does in Ge.", "Through its 3 Te, Cu shares edges with 1 Cu and 2 Sn, and corners with 5 Cu (Cu–Te–Cu 71 to 122°) and 5 Sn. Through its 6 Te, Sn shares edges with 4 Cu and 4 Sn, and corners with 10 Cu and 4 Sn (Sn–Te–Sn 168 to 169°).", "The strongest bonds, judged by their lengths, form layers, and the shortest contact between those is Sn–Te at 3.42 Å.", "No moments survive from a start with parallel spins.", "The band gap is indirect, from a point near k = (0.14, 0, 0.43) to a point near k = (0.17, 0, 0.33). At their nearest, the two edges' k-points lie 0.11 Å⁻¹ apart. The least direct gap lies at a point near k = (0.11, 0, 0.41). Here k is in the reciprocal axes of the conventional cell.", "Spin–orbit coupling changes the gap by at most a third, and on average narrows the direct gaps by under a third of the least one, so the bands are taken not to be inverted by it."]}, "run_times": {"relaxation_and_ground_state": ["The learned potential PET-MAD, first guess at the structure, which DFT may not use (10 atoms): 12 s on 4 vCPUs (AMD EPYC).", "r²SCAN+rVV10 single point, 4 runs (10 atoms): from 6 s (45 k-points, light settings) to 16 s (36 k-points, spin-polarised) on 4 vCPUs (AMD EPYC), summing to 38 s.", "r²SCAN+rVV10 single point (10 atoms, 192 k-points): 9 s on 16 vCPUs (AMD EPYC).", "r²SCAN+rVV10 relaxation, 2 runs (10 atoms): 9 s (144 k-points, 6 steps) and 17 s (75 k-points, 9 steps) on 16 vCPUs (AMD EPYC).", "r²SCAN+rVV10 single point with band energies, 3 runs (10 atoms, 90 k-points): from 10 s (bands at 41 k-points) to 15 s (bands at 158 k-points) on 16 vCPUs (AMD EPYC), summing to 36 s.", "r²SCAN+rVV10 single point with band energies (10 atoms, 90 k-points, bands at 15 k-points): 13 s on 4 vCPUs (AMD EPYC).", "r²SCAN+rVV10+SOC single point with band energies, 2 runs (10 atoms, 45 k-points): 13 s (bands at 13 k-points) and 16 s (with a search for the band edges over many further k-points) on 16 vCPUs (AMD EPYC).", "Together these used 31 vCPU-minutes."]}}